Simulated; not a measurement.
{"formula": "YAgTeSe", "space_group": "P2_1", "property": "lattice thermal conductivity", "of": {"temperature_K": 600}, "method": {"name": "the phonons' Boltzmann equation with three-phonon, four-phonon and isotope scattering, and wave-like tunnelling between branches, on forces from r²SCAN+rVV10", "program": "The DFT code, phono3py 4.13 and FourPhonon 1.3, with our own scripts for the force constants", "known_error": "In our tests near 300 K, some in PBEsol, crystals that were too anharmonic for this method or had imaginary modes came out at 0.3 to 4 times the measured value."}, "notes": ["Te and Se are ordered here on sites with like surroundings, over which a real sample may mix them at random. The conductivity is the ordered model's. Scattering by disorder is left out, so the disordered alloy's may be several times lower, above all where it mixes unlike masses.", "Wavevectors q are in the reciprocal axes of the conventional cell.", "The values leave out spin–orbit coupling.", "The remaining notes are on the crystal's structure and ground state.", "r²SCAN+rVV10 puts Cu's and Ag's filled d levels too high, so such a compound's gap is typically 0.6 to 1.1 eV too narrow, and can close."], "caution": "Some of these results are doubtful; see the notes after them.", "values": {"conductivity_W_per_m_K": null}, "structure": {"cell": {"a": 4.435, "b": 6.944, "c": 6.935, "beta": 91.11}, "sites": [["Ag", "2a", 0.0024, 0, 0.2471], ["Y", "2a", 0.2107, 0.4832, 0.2757], ["Te", "2a", 0.2921, 0.1963, 0.9476], ["Se", "2a", 0.2717, 0.7889, 0.546]], "relaxed_in": "r²SCAN+rVV10", "starting_structure": "a calculated one from the Open Quantum Materials Database"}, "ground_state": {"method": "r²SCAN+rVV10", "program": "dft", "energy_above_hull_meV_per_atom": 48, "magnetic_order": "none"}, "notes_on_the_results": {"notes": ["The conductivity isn't settled, since in displacements as large as thermal motion's at 600 K the cubic forces are 32.2% of the harmonic ones, and we trust force constants of the lattice at rest only up to 30%. The fitted force constants give no imaginary phonon.", "Its phonons' widths are on average 11.7% of their frequencies, where we trust this perturbation theory only up to 8%. The solution itself came to 0.62 W/(m K), as a mean over directions. That and the figures below may be far off, and count as no values. In our tests, crystals that were too anharmonic mostly came out at 0.4 to 0.9 times their measured conductivities, but CuI at 4 times. The force constants were fitted to the forces in 178 randomly displaced supercells, with Born charges found by perturbation theory with r²SCAN.", "By direction, the solution came to 0.59 W/(m K) along a, 0.65 along b and 0.62 along c.", "The heat capacity is 1.54 MJ/(m³ K). In displacements as large as classical thermal motion's, the cubic forces are 32% of the harmonic ones. The strongest bonds set that figure, which says little of a loosely held atom. Over all the modes, most of which carry little heat, the phonons' widths are on average 11.7% of their frequencies. Four-phonon collisions make 24% of the scattering of those that carry the heat.", "Half of the heat is carried by phonons below 25 cm⁻¹, and nine tenths below 124, in a spectrum that reaches 216. Half is carried by free paths of over 11 nm, in modes that hold 0.44% of the heat capacity. Half is carried by phonons that are faster than 1.7 km/s, and half by those that live longer than 6.7 ps. These medians follow whichever modes still carry the heat, so more scattering can raise them.", "By frequency, in steps of 20 cm⁻¹ from zero, the shares of the heat are 40, 29, 7, 7, 4, 3, 2, 3 and 1%, with 4% above 180. By branch, counted from the lowest at each wavevector, the first 6 carry 31, 21, 19, 3, 1 and 1%, and the other 18 together 24%.", "These are the 8 modes with the largest shares of the heat on this mesh of 1,215 wavevectors, each with its number of equivalent wavevectors, its frequency, speed and lifetime, and their joint share: branch 3 at q = (1/15, 0, 0), ×2, 17 cm⁻¹, 3.3 km/s, 33 ps, 5.4%; branch 1 at q = (1/15, 0, 0), ×2, 10 cm⁻¹, 2.1 km/s, 51 ps, 3.4%; branch 1 at q = (0, 0, 1/9), ×2, 11 cm⁻¹, 2.0 km/s, 42 ps, 2.9%; branch 2 at q = (1/15, 0, 0), ×2, 11 cm⁻¹, 2.1 km/s, 44 ps, 2.8%; branch 1 at q = (0, 1/9, 0), ×2, 11 cm⁻¹, 2.1 km/s, 38 ps, 2.6%; branch 1 at q = (1/15, 1/9, 0), ×4, 12 cm⁻¹, 1.7 km/s, 32 ps, 2.4%; branch 3 at q = (0, 0, 1/9), ×2, 19 cm⁻¹, 3.3 km/s, 13 ps, 2.3%; branch 3 at q = (0, 1/9, 0), ×2, 19 cm⁻¹, 3.4 km/s, 12 ps, 2.2%. The modes nearest Γ also stand for the longer waves that the mesh misses, so their shares, and those of the lowest frequencies, depend on the mesh. The four-phonon rates are sampled at random, so the lifetime and share of a mode that is scattered mostly that way can be far off.", "It would be 21% higher without four-phonon scattering, the same with one isotope of each element, and the same by relaxation times, which treat every collision as resisting the flow. Tunnelling between modes gives 40% of it, or 0.25 W/(m K), which is left out of the shares of the heat above. Our own correction for the longest sound waves, which phono3py's mesh samples poorly, gives 10% of the conductivity. In grains of 100 nm, whose walls scatter every phonon, it is 0.55 W/(m K), or 89% as much. That includes 0.25 W/(m K) of tunnelling, which was calculated again with the walls' scattering added to the modes' widths. Of the heat in those grains, tunnelling aside, half is carried below 30 cm⁻¹ and nine tenths below 142, and the lowest three branches carry 63%. With tunnelling, the conductivity within such a grain is 0.49 W/(m K) along a, 0.59 along b and 0.56 along c. Tunnelling isn't calculated again for the mean values without four-phonon scattering and with one isotope of each element, but is held at 0.25 W/(m K).", "By the fitted force constants, the lowest optical mode at Γ is 36 cm⁻¹, with 85% of its kinetic energy on Ag; and the lowest mode of the waves that double the cell, at q = (1/2, 0, 0), is 33 cm⁻¹, with 91% of its kinetic energy on Ag. Under 40 cm⁻¹ the fit can be off by tens of cm⁻¹, and can hide a weak instability. A mode can be low because its atoms are heavy, so these shares needn't show which atom is held most loosely.", "At 600 K its phonons are strongly damped. Heat then also shifts their frequencies, which is left out, and can change the value by a third or more.", "A separate calculation of its harmonic spectrum, by frozen waves, found no imaginary mode at its own wavevectors."]}, "run_times": {"this_property": ["Drawing of randomly displaced supercells: 1 s on 4 vCPUs (AMD EPYC).", "r²SCAN+rVV10 single point, 150 runs: from 5 s (32 atoms, 2×2×2 k-mesh) to 23 s (40 atoms, 18 k-points) on 16 vCPUs, summing to 28 min.", "r²SCAN+rVV10 single point, 32 runs (24 atoms): from 15 s (2×2×2 k-mesh) to 41 s (12 k-points) on 4 vCPUs, summing to 17 min.", "r²SCAN DFPT permittivity and Born charges with their ground state (8 atoms, 112 k-points, further k-points of its own for the field's response): 55 s on 16 vCPUs (AMD EPYC).", "phono3py and FourPhonon, phonon Boltzmann transport with three-phonon scattering and randomly sampled four-phonon processes, after a fit of force constants to given forces (8 atoms, 1,215 three-phonon q-points): 7.8 min on 16 vCPUs (AMD EPYC).", "Together these used 11 vCPU-hours."]}}